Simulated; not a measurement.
{"formula": "La3Mg7Sn4", "space_group": "C2/m", "property": "optical response and colour of a metal", "method": {"name": "r²SCAN", "program": "dft", "known_error": "In our tests on 21 metals, its reflectance near 633 nm missed the measured one by 4 percentage points in the median, but by 19 to 28 in copper, TiN and AuAl₂, and in an earlier test by 38 in VN."}, "notes": ["The spectrum is that of independent particles, without local fields or spin–orbit coupling. The free electrons' damping isn't calculated, but taken as 0.1 eV. The transitions between bands are smeared by 0.1 eV, and their lifetimes, which would smooth peaks and dips, are left out.", "A reflectance is a flat surface's at normal incidence, and the colour is that of its mirror reflection in daylight. They and ε are means over polarisations. The film is free-standing and has that mean ε, and the sunlight is AM1.5G. The sphere is far smaller than the wavelength, and a value for a range is a mean over photon energy.", "r²SCAN misplaces the f levels of La, so the transitions from or to them are unreliable.", "The lowest plasmon is taken as the first energy at which ε₁ rises through zero with an ε₂ under 2, or under 5 if that zero is sharp. The strongest peak of energy loss can lie far higher. Over 8 eV ε₁ often grazes zero, so the plasmon can be many eV wide, and another zero could have counted. Its energy hasn't been tested against measurement."], "structure": {"cell": {"a": 17.538, "b": 4.681, "c": 10.891, "beta": 124.69}, "sites": [["La", "2a", 0, 0, 0], ["La", "4i", 0.3092, 0, 0.3056], ["Mg", "2c", 0, 0, 0.5], ["Mg", "4i", 0.1552, 0, 0.4317], ["Mg", "4i", 0.3201, 0, 0.9775], ["Mg", "4i", 0.4919, 0, 0.6899], ["Sn", "4i", 0.1191, 0, 0.8398], ["Sn", "4i", 0.3462, 0, 0.7357]], "relaxed_in": "r²SCAN", "starting_structure": "a calculated one from the Alexandria database"}, "values": {"unscreened_plasma_energy_of_free_electrons_eV": 1.93, "least_unscreened_plasma_energy_over_polarisations_eV": 1.73, "polarisation_of_plasmon_and_onset": "in the direction in which the crystal conducts best", "lowest_plasmon_eV": 12.28, "interband_onset_eV": null, "reflectance_percent": {"450 nm": 54, "550 nm": 53, "633 nm": 54, "650 nm": 54}, "permittivity_at_633_nm": {"ε1": 1.8, "ε2": 22}, "interband_ε2": {"0.5 eV": 51, "0.75 eV": 34, "1 eV": 32, "1.25 eV": 28, "1.5 eV": 25, "2 eV": 22, "3 eV": 16, "5 eV": 6.6}, "colour_CIELAB": {"L*": 78, "a*": 1, "b*": -1, "C*": 1}, "sunlight_absorbed_by_an_opaque_piece_percent": 45, "daylight_through_a_10_nm_film_percent": 22, "width_of_hyperbolic_range_eV": 0.0, "absorption_of_a_small_sphere_in_water_um2_per_um3": {"400 to 700 nm": 14, "700 to 1350 nm": 4.7}, "mean_interband_ε2_from_800_to_2500_nm": 32}, "ground_state": {"method": "r²SCAN", "program": "dft", "energy_above_hull_meV_per_atom": 12, "magnetic_order": "none"}, "notes_on_the_results": {"notes": ["The free electrons' plasma energy is 1.93 eV (2.2 along b, 1.8 at 11° from c and 1.7 at 24° from a). The plasmon is given for light polarised in the direction in which the crystal conducts best. That polarisation's ε₁ first rises through zero at 0.25 eV, but with an ε₂ of 83 that is too damped to count as a plasmon. The lowest zero that is sharp, or has little loss, is the plasmon at 12.28 eV.", "For light polarised in the direction in which the crystal conducts best, the ε₂ of the transitions between bands is already over 1 at 0.3 eV, the lowest energy that is looked at, so no onset is given. A clear window, in which it stays under 1 just above the plasmon, is looked for only where the plasmon lies under 5 eV.", "At 633 nm, by axis, ε is −1.6 + 22i perpendicular to the ab plane, 1.8 + 21i along b and 5.2 + 23i along a. Depending on the polarisation, the reflectance runs from 53 to 55%, a contrast of 3 points by the unrounded values.", "The absorption of a small sphere of it in water has no strong, clear peak between 0.5 and 5 eV, but rises to 81 μm² per μm³ by 5 eV. The sphere's plasmon needs ε₁ near −3.5 and a small ε₂.", "From 1.60 eV to 2.78 eV, ε₁ is negative for one polarisation and positive for another. But to count as hyperbolic it has to be larger in size than ε₂ in both, and no such range is 0.05 eV wide. Within that stretch it comes nearest at 2.60 eV, where ε is −2.8 + 19i at 5° from a and 1.7 + 17i along b."]}, "run_times": {"this_property": ["r²SCAN single point with independent-particle optics (14 atoms, 160 k-points, 80-point k-mesh for the optics, 217 bands, k·p interpolation between the k-points): 84 s on 16 vCPUs (AMD EPYC)."]}}